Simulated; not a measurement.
{"material": "amorphous SiO₂/largely crystalline HfO₂ with an oxide layer of 50% Ba and 50% La, at 3.6×10¹⁴ cations/cm²", "family": "thinner and thicker dipole layers between amorphous silica and largely crystalline hafnia", "design": {"dopant": "La", "codopant": "Ba", "share": 50, "cations": 4}, "added_cations_1e14_per_cm2": {"Ba": 1.81, "La": 1.81}, "method": "Learned potentials made this structure. NEP89 quenched the two films, and PET-MAD relaxed them, and then, with every mass set to 25 u, melted the middle of the stack at 5000 K, held it at 3200 K for 4.5 ps, cooled it to 1400 K in 9 ps and then to 100 K, and relaxed it. r²SCAN at 500 eV (PAW, Γ point, dipole correction) then relaxed it for up to 12 steps, towards 0.12 eV/Å. Atoms tagged 0 stayed where the potentials put them, and those tagged 2 moved as one body. The undoped stacks' and crystalline oxides' values were calculated beforehand in the DFT code, with the same PAW files. A threshold shift is the vacuum step of a blank, which is the same stack with a layer of HfO₂, less this stack's. The blank's layer has as many cations as this one. What HSE06 adds to the blank is taken from a blank with eight. No cell was tested for whether bonds still join the silica to the hafnia.", "check_against_measurements": "At this dose the method failed its check. With La, Al and Y, mean shifts from the blank were 0.165 V off, where predicting no shift gives 0.166, though the three came out in the measured order. From the stack with no layer, which wasn't the check's zero, they were 0.05 V off. The measured values were interpolated or scaled from other doses, and the other elements and quantities are unchecked at this one. No measured shift was compared for Ba. Measured with La alone, in other stacks: −55 mV for each 10¹⁴/cm² (Suarez-Segovia et al., IEEE Electron Device Letters), and −0.35 V from a cap of unknown dose (Sato et al., VLSI Symposium 2008).", "limits": "There is no silicon channel, gate metal or fixed charge, and the layer was put at the interface by hand. The potentials have no explicit long-range electrostatics. PET-MAD's energies favour large dipoles more than r²SCAN's do, so it probably exaggerates differences between layers. The slab's free faces can set its gap. The melt's height is fixed by an assumed volume for each oxide, which the added thickness mostly repeats.", "note": "This is one small glass. Its step scatters from glass to glass by 0.6 to 1.2 V, depending on the layer, so only the mean of many is a prediction. A state's shares are as the DFT code divides it among the atoms, and another division would give other shares.", "zero_of_the_shifts": "The blank only adds HfO₂ to HfO₂, which should shift nothing, yet its vacuum step lies 0.21 ± 0.05 V from that of the stack with no layer, for an unknown cause. So the zero of these shifts is unsure by about that much, and those from the blank were mostly more negative than the measured ones.", "threshold_shift_of_all_cells_V": {"mean": -0.642, "standard_error": 0.069, "cells": 128, "mean_from_the_stack_with_no_layer": -0.429}, "r2SCAN": {"vacuum_step_hafnia_less_silica_eV": -0.851, "slab_gap_eV": 3.716, "highest_filled_state_shares": {"Si": 0.03, "O": 0.95, "Hf": 0.01, "Ba": 0.02, "La": 0.0}, "lowest_empty_state_shares": {"Si": 0.0, "O": 0.42, "Hf": 0.57, "Ba": 0.0, "La": 0.01}, "threshold_shift_V": -1.085, "largest_force_left_eV_per_angstrom": 0.071, "dopants": {"Ba": {"effective_coordination_number": 5.46, "oxygen_bond_angstrom": 2.729, "share_of_its_oxygens_on_Si": 0.54, "share_of_its_oxygens_on_Hf": 0.54}, "La": {"effective_coordination_number": 4.91, "oxygen_bond_angstrom": 2.398, "share_of_its_oxygens_on_Si": 0.5, "share_of_its_oxygens_on_Hf": 0.6}}, "Si_O_Si_bridges": 45, "oxygens_on_one_Si": 7, "O_O_bonds": 0}, "structure_from_the_learned_potentials": {"cell_angstrom": [10.5, 10.5, 28.0], "elements": "Si O O O O Si Si O O O Si O Si O O Si Si O Si Si O O O O O O O Si O O Si O O O O O O O Si O Si Si O O Si O Si O O O O Si O O O O Si O O O Si O O Si O O Si O O Si Si Si O Hf Hf O O O O O O O O Hf O Hf O O O O O Hf O Hf O Hf O O O O O Hf Hf O O Hf Hf O O O O O Hf Hf O O O O Hf Hf O O O O Hf Hf O O O O Hf Hf O O Hf Hf O Hf Hf O O O Hf O O Ba La O Ba O La O O", "tags": "000001011011011100101010101100101100001101100101011011011110000110100100221222121111112221212121122121112212111222111122122112111222222112212211111111111", "positions_angstrom": [[2.89, 8.423, 5.788], [7.888, 6.806, 6.136], [8.286, 2.009, 7.114], [9.665, 8.575, 5.64], [4.387, 8.602, 5.212], [8.981, 0.479, 13.479], [6.776, 9.222, 8.669], [4.248, 3.368, 9.831], [0.227, 4.006, 12.92], [8.072, 8.752, 7.805], [0.488, 8.47, 10.822], [10.392, 4.953, 10.393], [1.938, 3.24, 6.855], [7.31, 10.499, 9.522], [8.26, 3.223, 12.127], [9.235, 5.985, 9.9], [1.843, 8.073, 8.329], [3.144, 2.26, 6.375], [7.598, 4.739, 12.112], [1.388, 6.0, 6.329], [6.214, 1.943, 10.603], [4.971, 0.527, 5.622], [0.906, 8.129, 12.336], [1.742, 9.541, 5.43], [7.9, 5.588, 10.749], [8.966, 5.626, 8.324], [9.77, 7.501, 10.258], [9.228, 3.434, 13.498], [0.643, 9.047, 7.787], [0.4, 2.81, 6.55], [0.567, 1.053, 10.02], [2.182, 4.626, 6.092], [1.934, 10.26, 13.698], [9.89, 1.808, 13.497], [7.006, 9.18, 5.377], [5.868, 2.868, 6.067], [1.496, 6.551, 7.861], [10.315, 5.756, 6.032], [0.908, 9.051, 13.728], [6.352, 8.133, 9.771], [8.16, 8.385, 6.211], [6.836, 0.48, 11.005], [7.977, 0.402, 12.157], [10.125, 0.452, 6.16], [8.85, 5.644, 6.7], [2.203, 1.396, 9.935], [0.329, 9.528, 6.25], [1.795, 8.158, 9.906], [4.987, 1.571, 8.126], [0.051, 2.287, 10.932], [6.07, 7.515, 12.461], [9.874, 1.693, 7.132], [0.224, 10.094, 10.628], [4.063, 7.739, 10.944], [2.157, 7.042, 5.352], [6.061, 4.69, 12.575], [5.521, 8.33, 11.187], [2.116, 3.802, 11.086], [8.499, 5.15, 13.425], [5.635, 9.435, 7.542], [4.702, 1.822, 6.533], [6.578, 3.609, 8.428], [3.113, 8.473, 7.405], [0.463, 3.803, 11.336], [8.03, 0.55, 14.803], [1.97, 3.516, 8.44], [2.672, 2.963, 9.778], [10.328, 1.296, 8.616], [8.047, 4.34, 6.236], [5.585, 2.595, 9.261], [7.188, 3.207, 6.958], [5.518, 9.542, 5.929], [3.287, 2.166, 20.96], [10.286, 0.696, 22.353], [1.466, 7.936, 16.995], [6.782, 2.166, 20.965], [5.032, 4.653, 22.73], [5.038, 7.094, 22.781], [4.998, 0.714, 18.888], [5.038, 9.903, 22.726], [6.383, 0.816, 16.78], [4.924, 8.662, 19.109], [8.518, 8.833, 19.135], [3.214, 10.228, 18.662], [8.718, 3.563, 19.099], [10.129, 4.976, 18.809], [10.284, 4.694, 20.773], [10.281, 7.417, 20.968], [10.292, 9.945, 20.769], [8.349, 6.036, 18.645], [1.539, 9.9, 22.724], [4.753, 7.46, 17.347], [3.284, 4.694, 20.774], [3.29, 5.07, 15.671], [10.284, 2.168, 20.967], [6.869, 4.539, 18.717], [10.274, 1.49, 16.906], [3.285, 7.415, 20.97], [8.532, 4.653, 22.728], [0.073, 6.476, 17.519], [6.789, 7.413, 20.962], [1.462, 2.37, 17.476], [8.648, 7.583, 17.369], [8.0, 6.917, 15.677], [1.539, 1.842, 22.776], [3.287, 0.696, 22.351], [5.101, 2.248, 17.403], [8.531, 7.098, 22.788], [4.885, 6.692, 15.439], [1.435, 0.801, 18.878], [1.201, 3.678, 18.93], [3.291, 9.94, 20.77], [6.785, 5.947, 22.357], [8.533, 3.283, 21.255], [5.216, 3.378, 19.07], [1.81, 3.715, 16.047], [8.676, 3.307, 15.061], [9.833, 9.623, 13.643], [6.784, 0.698, 22.356], [8.534, 8.533, 21.253], [7.019, 3.321, 17.058], [1.532, 4.65, 22.729], [8.539, 9.906, 22.721], [3.29, 9.039, 17.018], [8.262, 1.746, 16.437], [1.534, 8.531, 21.253], [10.117, 9.053, 17.081], [8.356, 0.755, 18.361], [3.229, 1.438, 17.161], [5.032, 1.846, 22.783], [5.034, 3.285, 21.255], [5.038, 8.531, 21.254], [1.528, 7.092, 22.782], [6.785, 9.943, 20.772], [10.28, 5.946, 22.358], [6.664, 10.054, 18.583], [2.886, 6.447, 17.178], [1.536, 3.284, 21.253], [3.282, 5.945, 22.36], [1.522, 8.758, 18.997], [8.533, 1.846, 22.782], [6.786, 4.691, 20.774], [10.143, 10.298, 18.645], [5.79, 5.873, 17.815], [6.657, 8.579, 17.182], [2.099, 2.146, 13.838], [6.796, 5.099, 15.169], [1.163, 8.082, 15.022], [6.358, 8.965, 14.503], [3.035, 5.05, 13.772], [4.124, 5.778, 11.982], [4.643, 3.658, 15.926], [5.655, 9.971, 11.522]]}, "structure_after_r2SCAN": {"cell_angstrom": [10.5, 10.5, 28.0], "elements": "Si O O O O Si Si O O O Si O Si O O Si Si O Si Si O O O O O O O Si O O Si O O O O O O O Si O Si Si O O Si O Si O O O O Si O O O O Si O O O Si O O Si O O Si O O Si Si Si O Hf Hf O O O O O O O O Hf O Hf O O O O O Hf O Hf O Hf O O O O O Hf Hf O O Hf Hf O O O O O Hf Hf O O O O Hf Hf O O O O Hf Hf O O O O Hf Hf O O Hf Hf O Hf Hf O O O Hf O O Ba La O Ba O La O O", "tags": "000001011011011100101010101100101100001101100101011011011110000110100100221222121111112221212121122121112212111222111122122112111222222112212211111111111", "positions_angstrom": [[2.89, 8.423, 5.788], [7.888, 6.806, 6.136], [8.286, 2.009, 7.114], [9.665, 8.575, 5.64], [4.387, 8.602, 5.212], [8.782, 0.66, 13.509], [6.776, 9.222, 8.669], [4.193, 3.392, 9.82], [0.074, 4.118, 12.918], [8.072, 8.752, 7.805], [0.365, 8.511, 10.771], [10.32, 5.005, 10.402], [1.938, 3.24, 6.855], [7.272, 10.525, 9.504], [8.136, 3.34, 12.084], [9.159, 6.022, 9.887], [1.843, 8.073, 8.329], [3.144, 2.26, 6.375], [7.438, 4.834, 12.036], [1.388, 6.0, 6.329], [6.124, 1.964, 10.592], [4.971, 0.527, 5.622], [0.67, 8.21, 12.311], [1.742, 9.541, 5.43], [7.784, 5.645, 10.668], [8.966, 5.626, 8.324], [9.656, 7.549, 10.199], [9.038, 3.612, 13.49], [0.643, 9.047, 7.787], [0.4, 2.81, 6.55], [0.511, 1.092, 10.047], [2.182, 4.626, 6.092], [1.701, 10.384, 13.575], [9.7, 1.982, 13.576], [7.006, 9.18, 5.377], [5.868, 2.868, 6.067], [1.496, 6.551, 7.861], [10.315, 5.756, 6.032], [0.659, 9.191, 13.653], [6.39, 8.125, 9.768], [8.16, 8.385, 6.211], [6.767, 0.515, 10.969], [7.872, 0.538, 12.133], [10.125, 0.452, 6.16], [8.85, 5.644, 6.7], [2.151, 1.421, 9.981], [0.329, 9.528, 6.25], [1.699, 8.15, 9.908], [4.987, 1.571, 8.126], [-0.026, 2.323, 10.958], [5.919, 7.503, 12.416], [9.874, 1.693, 7.132], [0.132, 10.131, 10.592], [4.02, 7.795, 10.752], [2.157, 7.042, 5.352], [5.884, 4.736, 12.451], [5.471, 8.333, 11.119], [2.026, 3.84, 11.082], [8.304, 5.31, 13.344], [5.635, 9.435, 7.542], [4.702, 1.822, 6.533], [6.578, 3.609, 8.428], [3.113, 8.473, 7.405], [0.363, 3.854, 11.356], [7.738, 0.75, 14.756], [1.97, 3.516, 8.44], [2.617, 2.979, 9.805], [10.328, 1.296, 8.616], [8.047, 4.34, 6.236], [5.542, 2.627, 9.247], [7.188, 3.207, 6.958], [5.518, 9.542, 5.929], [2.719, 2.5, 20.789], [9.718, 1.03, 22.182], [0.98, 8.178, 16.914], [6.214, 2.5, 20.793], [4.463, 4.987, 22.558], [4.469, 7.428, 22.609], [4.479, 1.04, 18.706], [4.47, 10.237, 22.555], [5.881, 1.121, 16.594], [4.397, 8.987, 18.932], [7.976, 9.143, 18.96], [2.706, 10.544, 18.499], [8.154, 3.851, 18.93], [9.576, 5.243, 18.644], [9.715, 5.028, 20.602], [9.713, 7.751, 20.796], [9.724, 10.279, 20.597], [7.81, 6.325, 18.477], [0.971, 10.234, 22.553], [4.254, 7.778, 17.145], [2.716, 5.028, 20.603], [2.826, 5.381, 15.477], [9.716, 2.502, 20.795], [6.31, 4.852, 18.548], [9.783, 1.76, 16.844], [2.717, 7.749, 20.799], [7.964, 4.987, 22.557], [-0.449, 6.76, 17.403], [6.221, 7.747, 20.79], [0.966, 2.684, 17.334], [8.154, 7.881, 17.24], [7.541, 7.203, 15.526], [0.971, 2.176, 22.605], [2.719, 1.03, 22.18], [4.594, 2.554, 17.219], [7.962, 7.432, 22.616], [4.437, 6.971, 15.263], [0.952, 1.123, 18.736], [0.663, 3.975, 18.79], [2.723, 10.274, 20.598], [6.217, 6.281, 22.186], [7.965, 3.617, 21.084], [4.659, 3.695, 18.877], [1.341, 4.028, 15.903], [8.353, 3.531, 15.005], [9.609, 9.792, 13.64], [6.216, 1.032, 22.184], [7.966, 8.867, 21.081], [6.504, 3.642, 16.873], [0.964, 4.984, 22.557], [7.97, 10.24, 22.549], [2.76, 9.336, 16.883], [7.776, 2.033, 16.347], [0.966, 8.865, 21.081], [9.632, 9.336, 16.922], [7.83, 1.055, 18.234], [2.718, 1.734, 16.941], [4.464, 2.18, 22.612], [4.466, 3.62, 21.084], [4.47, 8.865, 21.082], [0.96, 7.426, 22.611], [6.217, 10.277, 20.6], [9.712, 6.28, 22.187], [6.135, 10.354, 18.414], [2.422, 6.72, 17.036], [0.967, 3.618, 21.082], [2.714, 6.279, 22.189], [0.971, 9.083, 18.858], [7.964, 2.18, 22.611], [6.218, 5.025, 20.602], [9.656, 10.613, 18.47], [5.256, 6.195, 17.661], [6.158, 8.881, 17.009], [1.98, 2.252, 13.886], [6.399, 5.366, 14.975], [0.85, 8.22, 14.939], [6.088, 9.158, 14.348], [2.728, 5.268, 13.56], [3.923, 5.824, 11.801], [4.141, 3.937, 15.722], [5.608, 9.971, 11.473]]}, "run_times": ["melt and quench of 2 cells with the learned potential PET-MAD, 64 runs (153 atoms): 1,863 to 4,908 s each on 4 vCPUs (AMD EPYC, Intel Xeon).", "r²SCAN relaxation, 128 runs (153 atoms): 119 to 816 s each on 16 vCPUs (AMD EPYC, Intel Xeon).", "HSE06 single point, 4 runs (153 atoms): 329 to 444 s each on 16 vCPUs (AMD EPYC)."]}